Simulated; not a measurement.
{"stack_from_the_bottom_up": "Cu(111) | 1 atomic plane of Ti(0001) | Cu(111)", "subject": "The electrical resistance and the adhesion of a thin crystalline layer between two conductors, as at the floor of a via in a chip's wiring.", "series": ["Conductors on both sides of 1 atomic plane of Ti(0001) (what changes is the conductor, and with it the match of the lattices)", "Films of Ti(0001) between two crystals of Cu(111) (what changes is the film's thickness)"], "method": {"structure": "Plane-wave PAW r²SCAN in our DFT code, at 0 K, with a smooth cutoff centred on 450 eV and no spin–orbit coupling. The slab has 42 atoms and 22 Å², with vacuum beyond it and a dipole correction. Its crystals share one plane lattice, at which each bulk was relaxed along the normal. Each lead's outer planes keep that bulk's spacing, and the upper ones move as one block. The rest was relaxed with 36 k-points in the plane and 0.2 eV of Gaussian smearing, with spin. The candidate forms were ranked without spin, and only the lowest few were tried with it.", "search": "The learned potentials PET-MAD-XS and PET-MAD proposed forms, in 450 relaxations and short anneals. Those varied each crystal's translation and twin, and the number of each lead's atoms at its face (by whole formula units), which come from or go to its bulk. 2 of 2 independent searches ended within 0.01 J/m² of PET-MAD's lowest. r²SCAN relaxed 7 forms, and the lowest that kept both leads' crystals whole is given. The faces, their terminations and orientation, and the repeat were chosen, and not searched. The interfaces were kept sharp, so mixing and reaction weren't tried.", "resistance": "Landauer transmission at zero bias between two semi-infinite perfect crystals, from plane-wave PAW DFT in our DFT code, in r²SCAN, PBEsol and LDA, all on one structure. The junction's potential comes from a slab of 82 atoms, with about 15 Å or more of each crystal, k-points that span 38 Å or more, a Gaussian smearing of 0.1 eV and no search for lower electronic states. Each crystal's potential comes from a bulk run of its own. The plane waves fade out smoothly around 450 eV in r²SCAN, 360 eV in PBEsol and 450 eV in LDA. The conductance per area, G, is averaged over the electrons' energies at 300 K, with the atoms at rest, and is summed over 244 inequivalent k-points in r²SCAN, on a fixed mesh of 22×22. With G₁ and G₂ the perfect crystals' ballistic conductances, the specific resistance is 1/G − (1/G₁ + 1/G₂)/2, a formula that takes the arriving electrons' directions to be randomised. G is both spins' sum, as if they mixed freely in the crystals. 1 fΩ m² is 10⁻¹⁵ Ω m².", "adhesion": "The work of adhesion parts two materials. A bare lead is left with a perfect, pure face, for which any atoms come from or go to its bulk, and a film stays on its other side. Each half keeps the stack's plane lattice, and was shaken and relaxed by r²SCAN, with no search for reconstructions. The energies are single points with 80 k-points and 0.15 eV of smearing, extrapolated to none, each with a search for lower electronic states, which tries other magnetic orders in r²SCAN only. PBEsol and RPBE use r²SCAN's structures, scaled evenly to their own mean volume of the two leads."}, "checks_and_errors": {"resistance": "This method missed its lab check. On sharp joins of 27 pairs of elemental metals, the main method differed from the resistances measured in cold, mostly sputtered multilayers by a factor of 1.8 on average, with 16 too high, and several off by over threefold. A magnet counted by a quarter of the sum of its two spins' resistances. Without the 4 pairs that mix most in those samples the mean factor was 1.6. Where two pairs' measurements differ by over 75%, it ordered them rightly 83% of the time. Through a layer of h-BN it was many orders of magnitude under the one measurement, whose transferred sheet may not have been in clean contact. We found no usable measurement for a conducting liner, a residue or a compound's join. As a second code, SIESTA with TBtrans repeated 88 of our smaller junctions in PBEsol, on the same structures and by the same formula. Of those, 53 had a liner or residue, and 81 were drawn at random. It gave no result on 2 more. It hadn't finished 2 more. Our DFT code's whole resistance differed from SIESTA's by a median 1.9%, and by at most 17%.", "adhesion": "Works of adhesion missed our lab check, on 12 similar pairs, nearly all with Cu. Clean cells at 0 K differed from the measurements, most of which were made hot, by 99% of their size on average (10 too high).", "our_tests_of_these_stacks": "In 12 stacks, longer leads with refined k-points moved the resistance by under 4%, but by 9% through graphene. In eight, denser k-points moved the work by under 1%. Relaxing 4 Å more of each lead moved the work by up to 3%, and the resistance by up to 4% in six joins and by 5, 9 and 21% through three crystalline films. In 11 such stacks drawn at random, a search of twice the effort from another seed found a form over 0.01 J/m² lower once, by 0.08 J/m². The match matters more: Mo(001) | TiN(001) | Mo(001) had about three times the resistance and twice the adhesion with Mo[100] along TiN[110], atom for atom, as with their cube axes aligned, at 8:9 cells.", "limits": "The film has no vacancies or grain boundaries, and its atoms are at rest, so it lacks a real film's own resistivity, and its resistance needn't rise with its thickness. A real liner is often amorphous, off its formula or oxidised. A small repeat has no widely spaced misfit dislocations, and fixes the crystals' orientation and strain."}, "layers_in_r²SCAN": {"lower Cu": {"crystal": "fcc", "surface_cells": 4, "principal_strains_in_the_plane_percent": [0.2, 0.2], "strain_along_the_normal_percent": -0.1}, "Ti": {"crystal": "hcp", "surface_cells": 3, "principal_strains_in_the_plane_percent": [-0.4, -0.4], "height_from_its_lowest_atom_to_its_highest_A": 1.23, "mean_and_largest_distance_of_an_atom_from_its_crystal's_site_A": [0.55, 0.82], "least_angle_between_its_closest_rows_and_those_of_the_crystal_below_deg": 30}, "upper Cu": {"crystal": "fcc", "surface_cells": 4, "principal_strains_in_the_plane_percent": [0.2, 0.2], "strain_along_the_normal_percent": -0.1, "least_angle_between_its_closest_rows_and_those_of_the_crystal_below_deg": 30, "orientation": "the lower lead's, turned by 180° about the normal"}, "atoms_added_to_the_lower_and_the_upper_lead's_perfect_face": [0, -1]}, "resistance": {"by_method": {"r²SCAN": {"specific_resistance_fOhm_m2": 1.3, "conductance_per_fOhm_m2": 0.4566, "perfect_crystal's_ballistic_conductance_per_fOhm_m2": 1.12, "percent_of_channels_reflected": 59.2, "specific_resistance_by_spin_fOhm_m2": {"up": 2.33, "down": 2.89}, "change_in_the_resistance_on_every_other_k_point_percent": -2.6}, "PBEsol": {"specific_resistance_fOhm_m2": 1.01, "conductance_per_fOhm_m2": 0.5248, "perfect_crystal's_ballistic_conductance_per_fOhm_m2": 1.12, "percent_of_channels_reflected": 53.0, "specific_resistance_by_spin_fOhm_m2": {"up": 2.11, "down": 1.94}, "change_in_the_resistance_on_every_other_k_point_percent": -2.9}, "LDA": {"specific_resistance_fOhm_m2": 0.953, "conductance_per_fOhm_m2": 0.5415, "perfect_crystal's_ballistic_conductance_per_fOhm_m2": 1.12, "percent_of_channels_reflected": 51.6, "specific_resistance_by_spin_fOhm_m2": {"up": 1.9, "down": 1.9}, "change_in_the_resistance_on_every_other_k_point_percent": -3.6}}, "range_across_methods_as_percent_of_their_mean": 31.6, "what_it_adds_to_a_via_of_10_by_10_nm_in_r²SCAN_ohm": 13.0, "spin": "r²SCAN's resistance is with spin, and with moments of up to 1.1 μB at or near the film. Without spin the same structure has 0.985 fΩ m² (24% less). PBEsol kept moments too, so the value without spin needn't be the truer one.", "r²SCAN_without_spin": {"specific_resistance_fOhm_m2": 0.985, "conductance_per_fOhm_m2": 0.5326, "perfect_crystal's_ballistic_conductance_per_fOhm_m2": 1.12, "percent_of_channels_reflected": 52.5, "change_in_the_resistance_on_every_other_k_point_percent": -3.3}}, "adhesion": {"lower Cu | Ti": {"work_of_adhesion_J_m2": {"r²SCAN": 3.32, "PBEsol": 3.6, "RPBE": 2.77}, "work_functions_of_the_parted_faces_in_r²SCAN_eV": {"lower half": 4.84, "upper half": 3.76}}, "Ti | upper Cu": {"work_of_adhesion_J_m2": {"r²SCAN": 3.68, "PBEsol": 3.71, "RPBE": 2.91}, "work_functions_of_the_parted_faces_in_r²SCAN_eV": {"lower half": 4.29, "upper half": 4.84}}}, "other_low_forms": [{"r²SCAN_energy_over_the_given_form_J_m2": 0.09, "atoms_added_to_the_lower_and_the_upper_lead's_perfect_face": [0, 0], "r²SCAN_specific_resistance_fOhm_m2": 0.787, "spin": "Unlike the given form's, its transmission has no moments."}], "bonds_and_charges_in_r²SCAN": {"lower Cu | Ti": {"spacing_of_the_two_first_layers_A": 2.39, "their_ranges_of_heights_A": [0.85, 1.23], "pairs_of_the_two_materials": {"Cu-Ti": {"shortest_A": 2.58, "within_3.32_A": {"per_nm2": 58.5, "mean_A": 2.9}}}, "atoms_at_the_interface": {"lower Cu": {"Cu": {"atoms": 4, "mean_bader_charge_e": -0.33, "mean_hirshfeld_moment_muB": 0.07}}, "Ti": {"Ti": {"atoms": 3, "mean_bader_charge_e": 1.15, "mean_hirshfeld_moment_muB": 1.02}}}}, "Ti | upper Cu": {"spacing_of_the_two_first_layers_A": 1.79, "their_ranges_of_heights_A": [1.23, 0.0], "pairs_of_the_two_materials": {"Ti-Cu": {"shortest_A": 2.64, "within_3.32_A": {"per_nm2": 67.5, "mean_A": 2.8}}}, "atoms_at_the_interface": {"Ti": {"Ti": {"atoms": 3, "mean_bader_charge_e": 1.15, "mean_hirshfeld_moment_muB": 1.02}}, "upper Cu": {"Cu": {"atoms": 3, "mean_bader_charge_e": -0.65, "mean_hirshfeld_moment_muB": 0.1}}}}, "the leads' deeper relaxed planes": {"lower Cu": {"Cu": {"atoms": 8, "mean_bader_charge_e": 0.0, "mean_hirshfeld_moment_muB": 0.0}}, "upper Cu": {"Cu": {"atoms": 8, "mean_bader_charge_e": -0.01, "mean_hirshfeld_moment_muB": 0.0}}}, "net_bader_charge_e_per_nm2": {"lower Cu": -6.1, "Ti": 15.5, "upper Cu": -9.4}}, "notes": ["The Ti is buckled or distorted, with its atoms 0.6 Å from its crystal's sites on average, and up to 0.8 Å.", "In PBEsol and LDA: some or all of the moments that the run started with faded.", "The largest moment between the leads is 1.1 μB in r²SCAN, 0.6 μB in PBEsol and 0.0 μB in LDA.", "r²SCAN found moments of up to 1.1 μB in the stack, 1.3 μB in the upper half of cut 1 and 0.9 μB in the lower half of cut 2, counting the slab's far faces.", "PBEsol found moments of up to 0.4 μB in the stack, 0.5 μB in the upper half of cut 1 and 0.5 μB in the lower half of cut 2, counting the slab's far faces.", "RPBE found moments of up to 0.9 μB in the stack, 1.1 μB in the upper half of cut 1 and 0.8 μB in the lower half of cut 2, counting the slab's far faces."], "structure": {"about": "The relaxed slab. Its first 8 atoms and its next 8 are perfect crystal, which the lower and the upper lead continue.", "cell_A": [[5.0661, 0.0, 0.0], [-2.533, 4.3874, 0.0], [0.0, 0.0, 35.0]], "atoms_A": [["Cu", 0.0, 2.925, 8.562], ["Cu", 1.267, 0.731, 8.562], ["Cu", 2.533, 2.925, 8.562], ["Cu", 3.8, 0.731, 8.562], ["Cu", -1.267, 3.656, 6.5], ["Cu", 0.0, 1.462, 6.5], ["Cu", 1.267, 3.656, 6.5], ["Cu", 2.533, 1.462, 6.5], ["Cu", 3.804, 0.734, 25.21], ["Cu", 2.537, 2.927, 25.21], ["Cu", 1.271, 0.734, 25.21], ["Cu", 0.004, 2.927, 25.21], ["Cu", 2.537, 1.465, 27.272], ["Cu", 1.271, 3.658, 27.272], ["Cu", 0.004, 1.465, 27.272], ["Cu", -1.262, 3.658, 27.272], ["Cu", 3.807, 0.736, 14.689], ["Cu", 2.542, 2.928, 14.689], ["Cu", 1.274, 0.735, 14.682], ["Cu", 0.009, 2.93, 15.533], ["Cu", 2.542, 1.468, 12.639], ["Cu", 1.263, 3.654, 12.681], ["Cu", 0.009, 1.482, 12.679], ["Cu", -1.245, 3.654, 12.679], ["Cu", 1.269, 2.197, 10.611], ["Cu", 2.538, 0.0, 10.611], ["Cu", -1.258, 2.198, 10.61], ["Cu", 0.004, 0.002, 10.621], ["Ti", 0.009, 0.005, 16.884], ["Ti", 2.535, 1.463, 16.881], ["Ti", 0.006, 2.928, 18.113], ["Cu", 1.277, 0.737, 19.085], ["Cu", 2.539, 2.923, 19.084], ["Cu", 3.802, 0.737, 19.084], ["Cu", -1.237, 3.651, 21.08], ["Cu", 0.01, 1.491, 21.08], ["Cu", 1.26, 3.652, 21.082], ["Cu", 2.543, 1.468, 21.138], ["Cu", 0.008, 0.004, 23.144], ["Cu", -1.256, 2.199, 23.163], ["Cu", 2.54, 0.0, 23.163], ["Cu", 1.27, 2.2, 23.163]]}, "run_times": ["r²SCAN relaxation of a bulk crystal, in our DFT code, 2 runs (1 to 2 atoms): 5 s each on 8 vCPUs (AMD EPYC).", "r²SCAN relaxation of the bulk crystals on their common plane lattice, in our DFT code (1 atoms): 19 s on 8 vCPUs (AMD EPYC).", "search for the stack's forms with the learned potentials PET-MAD-XS and PET-MAD, 2 runs (42 atoms): 235 to 285 s each on 16 vCPUs (AMD EPYC).", "r²SCAN relaxation of the stack, in our DFT code, 8 runs (41 to 43 atoms): 80 to 447 s each on 16 vCPUs (AMD EPYC, Intel Xeon, Intel Xeon 6975P-C).", "r²SCAN single point of a strained bulk crystal, in our DFT code (1 atoms): 17 s on 8 vCPUs (AMD EPYC).", "r²SCAN single point, in our DFT code, 9 runs (20 to 43 atoms): 230 to 909 s each on 16 vCPUs (AMD EPYC 9R45, Intel Xeon, Intel Xeon 6975P-C).", "r²SCAN relaxation of one of the parted halves, in our DFT code, 6 runs (20 to 23 atoms): 33 to 197 s each on 16 vCPUs (AMD EPYC, Intel Xeon, Intel Xeon 6975P-C).", "PBEsol relaxation of a bulk crystal, in our DFT code (1 atoms): 5 s on 8 vCPUs (AMD EPYC).", "PBEsol single point, in our DFT code, 5 runs (20 to 42 atoms): 75 to 227 s each on 16 vCPUs (AMD EPYC, Intel Xeon, Intel Xeon 6975P-C).", "RPBE relaxation of a bulk crystal, in our DFT code (1 atoms): 5 s on 8 vCPUs (AMD EPYC).", "RPBE single point, in our DFT code, 5 runs (20 to 42 atoms): 56 to 273 s each on 16 vCPUs (AMD EPYC 9R45, Intel Xeon, Intel Xeon 6975P-C).", "PBEsol single point of a strained bulk crystal, in our DFT code (1 atoms): 33 s on 16 vCPUs (Intel Xeon).", "RPBE single point of a strained bulk crystal, in our DFT code (1 atoms): 14 s on 16 vCPUs (Intel Xeon 6975P-C).", "r²SCAN transmission in our DFT code, 2 runs (82 to 83 atoms): 358 to 991 s each on 32 vCPUs (AMD EPYC, Intel Xeon).", "PBEsol transmission in our DFT code (82 atoms): 468 s on 32 vCPUs (AMD EPYC).", "LDA transmission in our DFT code (82 atoms): 741 s on 32 vCPUs (AMD EPYC).", "r²SCAN transmission in our DFT code (82 atoms): 33 s on one H100."]}